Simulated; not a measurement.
{"formula": "Ni2TiSn", "space_group": "Fm-3m", "property": "relaxed structure and ground state", "method": {"name": "revPBE+D3", "program": "dft", "in_general": "The crystal is relaxed with density functional theory in a plane-wave PAW code, using revPBE+D3, with spin. That is revPBE, a GGA functional, with the D3(BJ) correction for dispersion forces. DFT starts from a learned potential's guess (PET-MAD or PET-OMat) where that lies near the starting structure, and from the starting structure too where the guess goes far. A few collinear magnetic orders are tried wherever a moment survives, and the relaxation keeps the starting symmetry unless such an order lowers it. All this is at 0 K, for perfectly ordered crystals, without zero-point energy, spin–orbit coupling or a Hubbard U."}, "values": {"volume_Å3_per_atom": 13.59, "density_g_per_cm3": 8.67, "formation_energy_eV_per_atom": -0.512, "band_gap_eV": 0.0, "magnetic_order": "none"}, "structure": {"cell": {"a": 6.014}, "sites": [["Ni", "8c", 0.25, 0.25, 0.25], ["Ti", "4a", 0, 0, 0], ["Sn", "4b", 0.5, 0.5, 0.5]], "relaxed_in": "revPBE+D3", "starting_structure": "a measured one from the Crystallography Open Database", "before_relaxation": {"space_group": "Fm-3m", "cell": {"a": 6.089}, "sites": [["Ni", "8c", 0.25, 0.25, 0.25], ["Ti", "4a", 0, 0, 0], ["Sn", "4b", 0.5, 0.5, 0.5]]}}, "measured": ["Measured at an unlisted temperature: a = 6.089 Å (Jeitschko, Metallurgical Transactions 1, 3159, 1970; COD 1538588). The relaxed volume is 3.6% smaller."], "notes_on_the_results": {"notes": ["Relaxed Ni₂TiSn: space group Fm-3m, 4 atoms in the primitive cell, 13.59 Å³ per atom, 8.67 g/cm³", "Neighbours: Ni has 4 Sn at 2.60 Å, 4 Ti at 2.60 Å and 6 Ni at 3.01 Å. Ti has 8 Ni at 2.60 Å and 6 Sn at 3.01 Å. Sn has 8 Ni at 2.60 Å and 6 Ti at 3.01 Å.", "Formation energy: −0.512 eV per atom, from ferromagnetic fcc Ni (space group Fm-3m), ω-Ti (space group P6/mmm; revPBE+D3 puts this form 19 meV per atom lower than hcp Ti) and white Sn (space group I4_1/amd; revPBE+D3 puts this form 96 meV per atom lower than grey Sn).", "Magnetism: no moments. No lower state came from starting with parallel or opposed spins.", "Band gap (revPBE+D3): none, so it is a metal. The density of states at the Fermi level, averaged over about 0.1 eV, is 0.60 per eV per atom."]}, "run_times": {"this_calculation": ["revPBE+D3 single point, 7 runs: from 4 s (4 atoms, 6×6×6 k-mesh, spin-polarised) to 8 s (8 atoms, 256 k-points, spin-polarised, light settings) on 4 vCPUs, summing to 38 s.", "revPBE+D3 relaxation, 2 runs (4 atoms): 5 s (9×9×9 k-mesh, 5 steps) and 7 s (16×16×16 k-mesh, 2 steps) on 4 vCPUs.", "revPBE+D3 single point with band energies (4 atoms, 9×9×9 k-mesh, bands at 145 k-points): 6 s on 4 vCPUs (Intel Xeon).", "s-dftd3, D3 dispersion energies at several volumes (4 atoms): 1 s on 4 vCPUs (Intel Xeon).", "Together these used 3.8 vCPU-minutes."]}}